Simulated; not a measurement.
{"series": "on α-cristobalite SiO₂(101) with 4.9 single silanols per nm²: SiHL₃ binds at O–H and loses L as HL", "what_changes": "the ligand L", "about": "These values are gathered from the members' own records, and the series may have further members that aren't given here. A pair of members is compared in the methods that have both. The methods disagree on it if two put it in opposite orders, each by more than any stated margin, and it's otherwise too close to tell if one is within that margin. Signs are counted likewise. A percentage is null where the mean size is within the margin. Agreement between methods doesn't show that they're right.", "quantities": [{"quantity": "the barrier from the lowest earlier minimum on the surface to the saddle, in eV", "methods_and_checks": ["Plane-wave PAW DFT on slabs in the DFT code, with no zero-point terms. A learned potential proposed the structures, r²SCAN+rVV10 converged them, and any other method is a single point on those. This sort of step missed our check against measurements. Against 4 measured apparent activation energies, of silanes with silica's OH and of water with Al–CH₃, with zero-point terms added, r²SCAN+rVV10 was off by 0.27 eV on average (31% of their mean size), and too low in 2. On the same structures the error was 0.26 eV (30%) in HSE06-D3(BJ), 0.28 eV (33%) in rev-vdW-DF2, 0.48 eV (56%) in RPBE. Of 5 differences over 0.3 eV between those cases, r²SCAN+rVV10 had the right sign in 3, and was off by 0.45 eV (55%) on average. One reference was measured in supercritical CO₂, and one is our slope through two measured rates. No barrier of a metal precursor, or on a nitride, was checked. As a rough test of energies, one molecule's ligand exchanges in r²SCAN+rVV10 released this share of a whole cycle's measured heat, which includes the film's condensation: 72% for Al₂O₃. RPBE has no dispersion term, so can put a state that dispersion binds, as it does a large adsorbed molecule, far too high. The methods' agreement is therefore also counted without it. A value “on a cluster” is a hybrid's on the slab, corrected to the named method on a cluster that is cut from it, and so isn't independent of that hybrid's."], "members": [{"member": "Cl", "r²SCAN+rVV10": 0.74, "CCSD(T) on a cluster": 0.86, "HSE06-D3(BJ)": 0.79, "rev-vdW-DF2": 0.79, "RPBE": 0.96, "ωB97M-V": 0.79}, {"member": "NMe₂", "r²SCAN+rVV10": 0.43, "CCSD(T) on a cluster": 0.41, "HSE06-D3(BJ)": 0.51, "rev-vdW-DF2": 0.42, "RPBE": 0.61, "ωB97M-V": 0.37}], "agreement": {"margin": 0.03, "all methods but CCSD(T) on a cluster and RPBE": {"on_each_member's_sign": {"agree": 2, "disagree": 0}, "on_each_pair's_order": {"agree": 1, "disagree": 0}}, "all methods": {"on_each_member's_sign": {"agree": 2, "disagree": 0}, "on_each_pair's_order": {"agree": 1, "disagree": 0}}, "HSE06-D3(BJ) against r²SCAN+rVV10": {"on_each_member's_sign": {"agree": 2, "disagree": 0}, "on_each_pair's_order": {"agree": 1, "disagree": 0}, "mean_difference": 0.065, "mean_absolute_difference_as_percent_of_the_mean_size": 11.1, "mean_absolute_difference_in_changes_between_members_as_percent_of_their_mean_size": 9.7}, "rev-vdW-DF2 against r²SCAN+rVV10": {"on_each_member's_sign": {"agree": 2, "disagree": 0}, "on_each_pair's_order": {"agree": 1, "disagree": 0}, "mean_difference": 0.02, "mean_absolute_difference_as_percent_of_the_mean_size": 5.1, "mean_absolute_difference_in_changes_between_members_as_percent_of_their_mean_size": 19.4}, "ωB97M-V against r²SCAN+rVV10": {"on_each_member's_sign": {"agree": 2, "disagree": 0}, "on_each_pair's_order": {"agree": 1, "disagree": 0}, "mean_difference": -0.005, "mean_absolute_difference_as_percent_of_the_mean_size": 9.4, "mean_absolute_difference_in_changes_between_members_as_percent_of_their_mean_size": 35.5}, "CCSD(T) on a cluster against r²SCAN+rVV10": {"on_each_member's_sign": {"agree": 2, "disagree": 0}, "on_each_pair's_order": {"agree": 1, "disagree": 0}, "mean_difference": 0.05, "mean_absolute_difference_as_percent_of_the_mean_size": 12.0, "mean_absolute_difference_in_changes_between_members_as_percent_of_their_mean_size": 45.2}, "RPBE against r²SCAN+rVV10": {"on_each_member's_sign": {"agree": 2, "disagree": 0}, "on_each_pair's_order": {"agree": 1, "disagree": 0}, "mean_difference": 0.2, "mean_absolute_difference_as_percent_of_the_mean_size": 34.2, "mean_absolute_difference_in_changes_between_members_as_percent_of_their_mean_size": 12.9}}}, {"quantity": "the largest rise on the whole way from the reactants to the products, any desorption included, in eV", "methods_and_checks": ["Plane-wave PAW DFT on slabs in the DFT code, with no zero-point terms. A learned potential proposed the structures, r²SCAN+rVV10 converged them, and any other method is a single point on those. This sort of step missed our check against measurements. Against 4 measured apparent activation energies, of silanes with silica's OH and of water with Al–CH₃, with zero-point terms added, r²SCAN+rVV10 was off by 0.27 eV on average (31% of their mean size), and too low in 2. On the same structures the error was 0.26 eV (30%) in HSE06-D3(BJ), 0.28 eV (33%) in rev-vdW-DF2, 0.48 eV (56%) in RPBE. Of 5 differences over 0.3 eV between those cases, r²SCAN+rVV10 had the right sign in 3, and was off by 0.45 eV (55%) on average. One reference was measured in supercritical CO₂, and one is our slope through two measured rates. No barrier of a metal precursor, or on a nitride, was checked. As a rough test of energies, one molecule's ligand exchanges in r²SCAN+rVV10 released this share of a whole cycle's measured heat, which includes the film's condensation: 72% for Al₂O₃. RPBE has no dispersion term, so can put a state that dispersion binds, as it does a large adsorbed molecule, far too high. The methods' agreement is therefore also counted without it. A value “on a cluster” is a hybrid's on the slab, corrected to the named method on a cluster that is cut from it, and so isn't independent of that hybrid's."], "members": [{"member": "Cl", "r²SCAN+rVV10": 0.74, "CCSD(T) on a cluster": 0.86, "HSE06-D3(BJ)": 0.79, "rev-vdW-DF2": 0.79, "RPBE": 1.15, "ωB97M-V": 0.79}, {"member": "NMe₂", "r²SCAN+rVV10": 0.43, "CCSD(T) on a cluster": 0.41, "HSE06-D3(BJ)": 0.51, "rev-vdW-DF2": 0.42, "RPBE": 0.89, "ωB97M-V": 0.37}], "agreement": {"margin": 0.03, "all methods but CCSD(T) on a cluster and RPBE": {"on_each_member's_sign": {"agree": 2, "disagree": 0}, "on_each_pair's_order": {"agree": 1, "disagree": 0}}, "all methods": {"on_each_member's_sign": {"agree": 2, "disagree": 0}, "on_each_pair's_order": {"agree": 1, "disagree": 0}}, "HSE06-D3(BJ) against r²SCAN+rVV10": {"on_each_member's_sign": {"agree": 2, "disagree": 0}, "on_each_pair's_order": {"agree": 1, "disagree": 0}, "mean_difference": 0.065, "mean_absolute_difference_as_percent_of_the_mean_size": 11.1, "mean_absolute_difference_in_changes_between_members_as_percent_of_their_mean_size": 9.7}, "rev-vdW-DF2 against r²SCAN+rVV10": {"on_each_member's_sign": {"agree": 2, "disagree": 0}, "on_each_pair's_order": {"agree": 1, "disagree": 0}, "mean_difference": 0.02, "mean_absolute_difference_as_percent_of_the_mean_size": 5.1, "mean_absolute_difference_in_changes_between_members_as_percent_of_their_mean_size": 19.4}, "ωB97M-V against r²SCAN+rVV10": {"on_each_member's_sign": {"agree": 2, "disagree": 0}, "on_each_pair's_order": {"agree": 1, "disagree": 0}, "mean_difference": -0.005, "mean_absolute_difference_as_percent_of_the_mean_size": 9.4, "mean_absolute_difference_in_changes_between_members_as_percent_of_their_mean_size": 35.5}, "CCSD(T) on a cluster against r²SCAN+rVV10": {"on_each_member's_sign": {"agree": 2, "disagree": 0}, "on_each_pair's_order": {"agree": 1, "disagree": 0}, "mean_difference": 0.05, "mean_absolute_difference_as_percent_of_the_mean_size": 12.0, "mean_absolute_difference_in_changes_between_members_as_percent_of_their_mean_size": 45.2}, "RPBE against r²SCAN+rVV10": {"on_each_member's_sign": {"agree": 2, "disagree": 0}, "on_each_pair's_order": {"agree": 1, "disagree": 0}, "mean_difference": 0.435, "mean_absolute_difference_as_percent_of_the_mean_size": 74.4, "mean_absolute_difference_in_changes_between_members_as_percent_of_their_mean_size": 16.1}}}, {"quantity": "the saddle's energy from the gas, in eV", "methods_and_checks": ["Plane-wave PAW DFT on slabs in the DFT code, with no zero-point terms. A learned potential proposed the structures, r²SCAN+rVV10 converged them, and any other method is a single point on those. This sort of step missed our check against measurements. Against 4 measured apparent activation energies, of silanes with silica's OH and of water with Al–CH₃, with zero-point terms added, r²SCAN+rVV10 was off by 0.27 eV on average (31% of their mean size), and too low in 2. On the same structures the error was 0.26 eV (30%) in HSE06-D3(BJ), 0.28 eV (33%) in rev-vdW-DF2, 0.48 eV (56%) in RPBE. Of 5 differences over 0.3 eV between those cases, r²SCAN+rVV10 had the right sign in 3, and was off by 0.45 eV (55%) on average. One reference was measured in supercritical CO₂, and one is our slope through two measured rates. No barrier of a metal precursor, or on a nitride, was checked. As a rough test of energies, one molecule's ligand exchanges in r²SCAN+rVV10 released this share of a whole cycle's measured heat, which includes the film's condensation: 72% for Al₂O₃. RPBE has no dispersion term, so can put a state that dispersion binds, as it does a large adsorbed molecule, far too high. The methods' agreement is therefore also counted without it. A value “on a cluster” is a hybrid's on the slab, corrected to the named method on a cluster that is cut from it, and so isn't independent of that hybrid's."], "members": [{"member": "Cl", "r²SCAN+rVV10": 0.32, "CCSD(T) on a cluster": 0.41, "HSE06-D3(BJ)": 0.26, "rev-vdW-DF2": 0.41, "RPBE": 1.15, "ωB97M-V": 0.34}, {"member": "NMe₂", "r²SCAN+rVV10": -0.54, "CCSD(T) on a cluster": -0.57, "HSE06-D3(BJ)": -0.49, "rev-vdW-DF2": -0.44, "RPBE": 0.89, "ωB97M-V": -0.6}], "agreement": {"margin": 0.03, "all methods but CCSD(T) on a cluster and RPBE": {"on_each_member's_sign": {"agree": 2, "disagree": 0}, "on_each_pair's_order": {"agree": 1, "disagree": 0}}, "all methods": {"on_each_member's_sign": {"agree": 1, "disagree": 1}, "on_each_pair's_order": {"agree": 1, "disagree": 0}}, "HSE06-D3(BJ) against r²SCAN+rVV10": {"on_each_member's_sign": {"agree": 2, "disagree": 0}, "on_each_pair's_order": {"agree": 1, "disagree": 0}, "mean_difference": -0.005, "mean_absolute_difference_as_percent_of_the_mean_size": 12.8, "mean_absolute_difference_in_changes_between_members_as_percent_of_their_mean_size": 12.8}, "rev-vdW-DF2 against r²SCAN+rVV10": {"on_each_member's_sign": {"agree": 2, "disagree": 0}, "on_each_pair's_order": {"agree": 1, "disagree": 0}, "mean_difference": 0.095, "mean_absolute_difference_as_percent_of_the_mean_size": 22.1, "mean_absolute_difference_in_changes_between_members_as_percent_of_their_mean_size": 1.2}, "ωB97M-V against r²SCAN+rVV10": {"on_each_member's_sign": {"agree": 2, "disagree": 0}, "on_each_pair's_order": {"agree": 1, "disagree": 0}, "mean_difference": -0.02, "mean_absolute_difference_as_percent_of_the_mean_size": 9.3, "mean_absolute_difference_in_changes_between_members_as_percent_of_their_mean_size": 9.3}, "CCSD(T) on a cluster against r²SCAN+rVV10": {"on_each_member's_sign": {"agree": 2, "disagree": 0}, "on_each_pair's_order": {"agree": 1, "disagree": 0}, "mean_difference": 0.03, "mean_absolute_difference_as_percent_of_the_mean_size": 14.0, "mean_absolute_difference_in_changes_between_members_as_percent_of_their_mean_size": 14.0}, "RPBE against r²SCAN+rVV10": {"on_each_member's_sign": {"agree": 1, "disagree": 1}, "on_each_pair's_order": {"agree": 1, "disagree": 0}, "mean_difference": 1.13, "mean_absolute_difference_as_percent_of_the_mean_size": 262.8, "mean_absolute_difference_in_changes_between_members_as_percent_of_their_mean_size": 69.8}}}, {"quantity": "the adsorption energy, in eV", "methods_and_checks": ["Plane-wave PAW DFT on slabs in the DFT code, with no zero-point terms. A learned potential proposed the structures, r²SCAN+rVV10 converged them, and any other method is a single point on those. This sort of step missed our check against measurements. Against 4 measured apparent activation energies, of silanes with silica's OH and of water with Al–CH₃, with zero-point terms added, r²SCAN+rVV10 was off by 0.27 eV on average (31% of their mean size), and too low in 2. On the same structures the error was 0.26 eV (30%) in HSE06-D3(BJ), 0.28 eV (33%) in rev-vdW-DF2, 0.48 eV (56%) in RPBE. Of 5 differences over 0.3 eV between those cases, r²SCAN+rVV10 had the right sign in 3, and was off by 0.45 eV (55%) on average. One reference was measured in supercritical CO₂, and one is our slope through two measured rates. No barrier of a metal precursor, or on a nitride, was checked. As a rough test of energies, one molecule's ligand exchanges in r²SCAN+rVV10 released this share of a whole cycle's measured heat, which includes the film's condensation: 72% for Al₂O₃. RPBE has no dispersion term, so can put a state that dispersion binds, as it does a large adsorbed molecule, far too high. The methods' agreement is therefore also counted without it. A value “on a cluster” is a hybrid's on the slab, corrected to the named method on a cluster that is cut from it, and so isn't independent of that hybrid's."], "members": [{"member": "Cl", "r²SCAN+rVV10": -0.42, "CCSD(T) on a cluster": -0.45, "HSE06-D3(BJ)": -0.54, "rev-vdW-DF2": -0.38, "RPBE": 0.2, "ωB97M-V": -0.46}, {"member": "NMe₂", "r²SCAN+rVV10": -0.97, "CCSD(T) on a cluster": -0.98, "HSE06-D3(BJ)": -1.0, "rev-vdW-DF2": -0.86, "RPBE": 0.28, "ωB97M-V": -0.97}], "agreement": {"margin": 0.03, "all methods but CCSD(T) on a cluster and RPBE": {"on_each_member's_sign": {"agree": 2, "disagree": 0}, "on_each_pair's_order": {"agree": 1, "disagree": 0}}, "all methods": {"on_each_member's_sign": {"agree": 0, "disagree": 2}, "on_each_pair's_order": {"agree": 0, "disagree": 1}}, "HSE06-D3(BJ) against r²SCAN+rVV10": {"on_each_member's_sign": {"agree": 2, "disagree": 0}, "on_each_pair's_order": {"agree": 1, "disagree": 0}, "mean_difference": -0.075, "mean_absolute_difference_as_percent_of_the_mean_size": 10.8, "mean_absolute_difference_in_changes_between_members_as_percent_of_their_mean_size": 16.4}, "rev-vdW-DF2 against r²SCAN+rVV10": {"on_each_member's_sign": {"agree": 2, "disagree": 0}, "on_each_pair's_order": {"agree": 1, "disagree": 0}, "mean_difference": 0.075, "mean_absolute_difference_as_percent_of_the_mean_size": 10.8, "mean_absolute_difference_in_changes_between_members_as_percent_of_their_mean_size": 12.7}, "ωB97M-V against r²SCAN+rVV10": {"on_each_member's_sign": {"agree": 2, "disagree": 0}, "on_each_pair's_order": {"agree": 1, "disagree": 0}, "mean_difference": -0.02, "mean_absolute_difference_as_percent_of_the_mean_size": 2.9, "mean_absolute_difference_in_changes_between_members_as_percent_of_their_mean_size": 7.3}, "CCSD(T) on a cluster against r²SCAN+rVV10": {"on_each_member's_sign": {"agree": 2, "disagree": 0}, "on_each_pair's_order": {"agree": 1, "disagree": 0}, "mean_difference": -0.02, "mean_absolute_difference_as_percent_of_the_mean_size": 2.9, "mean_absolute_difference_in_changes_between_members_as_percent_of_their_mean_size": 3.6}, "RPBE against r²SCAN+rVV10": {"on_each_member's_sign": {"agree": 0, "disagree": 2}, "on_each_pair's_order": {"agree": 0, "disagree": 1}, "mean_difference": 0.935, "mean_absolute_difference_as_percent_of_the_mean_size": 134.5, "mean_absolute_difference_in_changes_between_members_as_percent_of_their_mean_size": 114.5}}}, {"quantity": "the reaction energy, in eV", "methods_and_checks": ["Plane-wave PAW DFT on slabs in the DFT code, with no zero-point terms. A learned potential proposed the structures, r²SCAN+rVV10 converged them, and any other method is a single point on those. This sort of step missed our check against measurements. Against 4 measured apparent activation energies, of silanes with silica's OH and of water with Al–CH₃, with zero-point terms added, r²SCAN+rVV10 was off by 0.27 eV on average (31% of their mean size), and too low in 2. On the same structures the error was 0.26 eV (30%) in HSE06-D3(BJ), 0.28 eV (33%) in rev-vdW-DF2, 0.48 eV (56%) in RPBE. Of 5 differences over 0.3 eV between those cases, r²SCAN+rVV10 had the right sign in 3, and was off by 0.45 eV (55%) on average. One reference was measured in supercritical CO₂, and one is our slope through two measured rates. No barrier of a metal precursor, or on a nitride, was checked. As a rough test of energies, one molecule's ligand exchanges in r²SCAN+rVV10 released this share of a whole cycle's measured heat, which includes the film's condensation: 72% for Al₂O₃. RPBE has no dispersion term, so can put a state that dispersion binds, as it does a large adsorbed molecule, far too high. The methods' agreement is therefore also counted without it. A value “on a cluster” is a hybrid's on the slab, corrected to the named method on a cluster that is cut from it, and so isn't independent of that hybrid's."], "members": [{"member": "Cl", "r²SCAN+rVV10": -0.4, "CCSD(T) on a cluster": -0.49, "HSE06-D3(BJ)": -0.48, "rev-vdW-DF2": -0.34, "RPBE": -0.04, "ωB97M-V": -0.44}, {"member": "NMe₂", "r²SCAN+rVV10": -1.23, "HSE06-D3(BJ)": -1.25, "rev-vdW-DF2": -1.14, "RPBE": -0.63, "ωB97M-V": -1.18}], "agreement": {"margin": 0.03, "all methods but CCSD(T) on a cluster and RPBE": {"on_each_member's_sign": {"agree": 2, "disagree": 0}, "on_each_pair's_order": {"agree": 1, "disagree": 0}}, "all methods": {"on_each_member's_sign": {"agree": 2, "disagree": 0}, "on_each_pair's_order": {"agree": 1, "disagree": 0}}, "HSE06-D3(BJ) against r²SCAN+rVV10": {"on_each_member's_sign": {"agree": 2, "disagree": 0}, "on_each_pair's_order": {"agree": 1, "disagree": 0}, "mean_difference": -0.05, "mean_absolute_difference_as_percent_of_the_mean_size": 6.1, "mean_absolute_difference_in_changes_between_members_as_percent_of_their_mean_size": 7.2}, "rev-vdW-DF2 against r²SCAN+rVV10": {"on_each_member's_sign": {"agree": 2, "disagree": 0}, "on_each_pair's_order": {"agree": 1, "disagree": 0}, "mean_difference": 0.075, "mean_absolute_difference_as_percent_of_the_mean_size": 9.2, "mean_absolute_difference_in_changes_between_members_as_percent_of_their_mean_size": 3.6}, "ωB97M-V against r²SCAN+rVV10": {"on_each_member's_sign": {"agree": 2, "disagree": 0}, "on_each_pair's_order": {"agree": 1, "disagree": 0}, "mean_difference": 0.005, "mean_absolute_difference_as_percent_of_the_mean_size": 5.5, "mean_absolute_difference_in_changes_between_members_as_percent_of_their_mean_size": 10.8}, "RPBE against r²SCAN+rVV10": {"on_each_member's_sign": {"agree": 2, "disagree": 0}, "on_each_pair's_order": {"agree": 1, "disagree": 0}, "mean_difference": 0.48, "mean_absolute_difference_as_percent_of_the_mean_size": 58.9, "mean_absolute_difference_in_changes_between_members_as_percent_of_their_mean_size": 28.9}}}]}